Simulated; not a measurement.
{"formula": "InAs", "space_group": "F-43m", "property": "a dopant's or impurity's charge states, levels and formation energy", "of": {"defect": "W on In's site"}, "series": ["Guests on In's site in InAs (F-43m)", "W on In's site in different crystals"], "results": {"r²SCAN+rVV10": {"method": {"name": "r²SCAN+rVV10 supercell at one k-point, searched from several starting structures in PBEsol, corrected for its size, and set against HSE06's band edges, with the energies of the states that are stable or nearly so from a larger supercell of 128 atoms at four k-points", "program": "VASP 6.6.1 for the supercells and the alignment of the band edges, and our DFT code for the host's permittivities, gap in HSE06 and competing phases, with our own scripts for the search, the relaxations and the size correction", "known_error": "As it's run here, against 33 measured levels of 4d and 5d metals on a site (21 in Si or Ge), this method was 0.18 eV off on average, or 14% of the gap (35% at worst), and mostly too high, where guessing mid-gap is 26% off. Any that it didn't find in the gap (5) count as at its edge. That passed our mark. For impurities of all sorts it missed our pass mark in Ge, since it lacked over a fifth of the levels and it often mistook the change from one guest to another: 29 levels were 24% of the gap off on average, and mostly too high. The tests of the method as it's run here weren't blind: the calculation, and our rules for which values count, were refined after results on those cases had been seen, though nothing was fitted to them. Formation energies were checked only for 8 interstitial 3d metals in Si, and were 0.43 eV (16%) from measured ones on average, and mostly too low.", "formation_energies": "They are VASP's, all lowered by 0.02 eV, which is our DFT code's difference from it on single points at a charge of +1, each with its own elements. That is because VASP's PAW files here are lighter."}, "values": {"host_band_gap_in_HSE06_eV": 0.43, "stable_charges": [1, 0], "further_charges_may_be_stable": true, "transition_levels": [{"charges": "+1/0", "above_valence_band_eV": null, "below_conduction_band_eV": null}], "formation_energy_with_fermi_level_at_valence_band_top_eV": {"+3": 2.4, "+2": 2.09, "+1": 1.97, "0": null}, "formation_energy_with_fermi_level_in_mid_gap_eV": 2.18, "growth_for_these_energies": {"favours_the_defect": "most", "chemical_potentials_from_elements_at_0_K_eV": {"W": 0.0, "In": -0.54}, "in_equilibrium_with": ["elemental W", "solid W₂As₃ from the Materials Project"]}, "unpaired_electrons": {"+1": 2}}, "bader_charges": {"method": "Bader's partition of r²SCAN+rVV10's density in our DFT code, on VASP's structures and spins, in units of e. They are usually much smaller than formal charges.", "by_the_cell's_charge": {"+1": {"guest": 1.0, "atom_that_it_replaces": 0.84, "nearest_neighbours": [{"element": "As", "count": 4, "mean_charge": -0.81, "in_the_perfect_crystal": -0.84}]}}}, "second_code": {"method": "Our DFT code repeated the stable states in r²SCAN+rVV10 as single points on VASP's structures and spins, with its own PAW files and its own energies of the elements. It then searched each for a lower electronic state, with the spin free and the atoms held. The structures, the band edges, any change in a larger supercell and any hydrogen-like estimate are taken from the first calculation, so those aren't checked.", "formation_energy_from_the_elements_in_mid_gap": {"VASP_eV": 2.75, "dft_eV": 2.72, "difference_as_percent": -0.9}, "search_by_charge": {"+1": "It found no state more than 0.05 eV lower."}}}, "HSE06": {"method": {"name": "HSE06 supercell at one k-point, with the atoms relaxed from where r²SCAN+rVV10 left them after a search in PBEsol, and corrected for its size, with r²SCAN+rVV10's changes of energy in a larger supercell of 128 atoms at four k-points", "program": "Our DFT code, after the semilocal runs in VASP 6.6.1, with our own scripts for the search, the relaxations and the size correction", "known_error": "As it's run here, against 33 measured levels of 4d and 5d metals on a site (21 in Si or Ge), this method was 0.12 eV off on average, or 10% of the gap (32% at worst), and mostly too high, where guessing mid-gap is 26% off. Any that it didn't find in the gap (6) count as at its edge. That passed our mark. For impurities of all sorts it missed our pass mark in Ge, since it lacked over a fifth of the levels and it often mistook the change from one guest to another: 30 levels were 24% of the gap off on average, and mostly too high. The tests of the method as it's run here weren't blind: the calculation, and our rules for which values count, were refined after results on those cases had been seen, though nothing was fitted to them."}, "values": {"host_band_gap_eV": 0.43, "stable_charges": [1, 0], "further_charges_may_be_stable": true, "transition_levels": [{"charges": "+1/0", "above_valence_band_eV": null, "below_conduction_band_eV": null}]}}, "DD-RSH-CAM": {"method": {"name": "DD-RSH-CAM supercell at one k-point, with the atoms relaxed from where r²SCAN+rVV10 left them after a search in PBEsol, and corrected for its size, with r²SCAN+rVV10's changes of energy in a larger supercell of 128 atoms at four k-points", "program": "Our DFT code, after the semilocal runs in VASP 6.6.1, with our own scripts for the search, the relaxations and the size correction", "known_error": "As it's run here, against 31 measured levels of 4d and 5d metals on a site (21 in Si or Ge), this method was 0.17 eV off on average, or 13% of the gap (32% at worst), and mostly too high, where guessing mid-gap is 25% off. Any that it didn't find in the gap (6) count as at its edge. That passed our mark. It gave no value for 2 more. For impurities of all sorts it missed our pass mark in Ge, since it lacked over a fifth of the levels and it often mistook the change from one guest to another: 30 levels were 23% of the gap off on average, and mostly too high. The tests of the method as it's run here weren't blind: the calculation, and our rules for which values count, were refined after results on those cases had been seen, though nothing was fitted to them."}, "values": {"host_band_gap_eV": 0.53, "stable_charges": [1, 0], "further_charges_may_be_stable": true, "transition_levels": [{"charges": "+1/0", "above_valence_band_eV": null, "below_conduction_band_eV": null}]}}}, "agreement": "The functionals r²SCAN+rVV10, HSE06 and DD-RSH-CAM agree that this defect can turn positive (a donor level), and that it is stable at a charge of +1 and 0. A level counts here however deep it is, and needn't dope the crystal. Further charges may be stable in each. No level has a value in two of them. Levels that aren't settled in r²SCAN+rVV10, HSE06 and DD-RSH-CAM are left out of this comparison, and may differ more. These results aren't independent: the hybrids start from r²SCAN+rVV10's structures and spins, or from each other's, and try no other charge, and r²SCAN+rVV10 takes HSE06's band edges.", "formation_energy_from_the_elements_in_mid_gap": {"about": "The guest comes from its element at 0 K, and any atom that it replaces returns to its own, so no compound limits their chemical potentials. The Fermi level is in the middle of HSE06's gap, and each method has its own lowest charge there. The elements have r²SCAN's structures and magnetic orders in each method, but for weak moments and moves worth under 0.05 eV, and any change that r²SCAN found in a larger supercell is added in each. Unless it's noted otherwise, the r²SCAN and rev-vdW-DF2 values are VASP's, shifted by our DFT code's difference from it on single points in r²SCAN. The HSE06 value comes from the same code and supercells as its levels, with no dispersion forces. The rev-vdW-DF2 value comes from single points in VASP on r²SCAN's structures and spins, at each charge within 0.5 eV of the lowest in r²SCAN. HSE06's and rev-vdW-DF2's formation energies haven't been checked against measurements.", "r²SCAN+rVV10": {"program": "VASP, shifted towards our DFT code", "charge": 1, "energy_eV": 2.72}, "HSE06": {"no_value": "It isn't settled in this method."}, "rev-vdW-DF2": {"program": "VASP, shifted towards our DFT code", "charge": 1, "energy_eV": 2.56}, "agreement": {"on_the_sign": "they agree", "spread_eV": 0.16, "spread_as_percent_of_the_mean_size": 6}}, "explaining_quantities": {"about": "These are for the first supercell, and the charges that came out stable, except those whose energy is only an estimate. Each functional relaxes from the last one's structure, and stops once it's predicted to gain under 8 meV more (16 in r²SCAN, after its first step), so distances may be a few hundredths of an Å off its own minimum, or still the last one's. One k-point can split bonds that should be equal, by as much as 6% for a soft centre in a narrow gap, and so a splitting of that size doesn't show a real distortion. A guest's move off its site may be false too. Orbitals are Kohn–Sham ones at the supercell's one k-point, which misses the band edges, and count from that functional's own valence-band top with no correction for the cell's charge, so they aren't transition levels. The nearest atoms needn't all be bonded.", "host_band_edges_on_r²SCAN+rVV10's_structure_with_the_mean_potentials_aligned": {"r²SCAN+rVV10": {"valence_band_top_eV": 0.0, "conduction_band_bottom_eV": 0.13}, "HSE06": {"valence_band_top_eV": -0.16, "conduction_band_bottom_eV": 0.26}}, "host_static_permittivity_in_HSE06_principal_values": [14.7, 14.7, 14.7], "r²SCAN+rVV10": {"moments_and_shares": "within VASP's atomic spheres", "nearest_atoms_of_the_replaced_atom_Å": {"As": [2.63, 2.63, 2.64, 2.64]}, "by_charge": {"+1": {"nearest_atoms_Å": {"As": [2.47, 2.47, 2.48, 2.48]}, "guest_off_its_site_Å": 0.05, "largest_move_of_a_host_atom_Å": 0.19, "the_cell's_moment_μB": 2, "moment_on_the_guest_μB": 1.52, "highest_filled_orbital": {"eV": -0.13, "percent_on_the_guest": 39}, "lowest_empty_orbital": {"eV": 0.87, "percent_on_the_guest": 43}}}}, "HSE06": {"moments_and_shares": "Hirshfeld's and Voronoi's, in our DFT code", "nearest_atoms_of_the_replaced_atom_Å": {"As": [2.63, 2.63, 2.64, 2.64]}, "by_charge": {"+1": {"is_settled": false, "no_atom_moved_in_this_functional": true, "nearest_atoms_Å": {"As": [2.47, 2.47, 2.48, 2.48]}, "guest_off_its_site_Å": 0.05, "largest_move_of_a_host_atom_Å": 0.19, "the_cell's_moment_μB": 2, "moment_on_the_guest_μB": 1.53, "highest_filled_orbital": {"eV": -0.23, "percent_on_the_guest": 17}, "lowest_empty_orbital": {"eV": 1.22, "percent_on_the_guest": 31}}}}, "DD-RSH-CAM": {"moments_and_shares": "Hirshfeld's and Voronoi's, in our DFT code", "nearest_atoms_of_the_replaced_atom_Å": {"As": [2.63, 2.63, 2.64, 2.64]}, "by_charge": {"+1": {"is_settled": false, "no_atom_moved_in_this_functional": true, "nearest_atoms_Å": {"As": [2.47, 2.47, 2.48, 2.48]}, "guest_off_its_site_Å": 0.05, "largest_move_of_a_host_atom_Å": 0.19, "the_cell's_moment_μB": 2, "moment_on_the_guest_μB": 1.58, "highest_filled_orbital": {"eV": -0.25, "percent_on_the_guest": 8}, "lowest_empty_orbital": {"eV": 1.26, "percent_on_the_guest": 31}}}}}, "structure": {"host": {"relaxed_in": "r²SCAN+rVV10", "relaxed_by": "our DFT code", "cell": {"a": 6.082}, "sites": [["In", "4a", 0, 0, 0], ["As", "4c", 0.25, 0.25, 0.25]], "starting_structure": "a measured one from the Crystallography Open Database"}, "defect_in_r²SCAN+rVV10": {"supercell_vectors_Å": [[9.123, 0.0, -9.123], [0.0, 9.123, -9.123], [9.123, 9.123, 0.0]], "the_16_nearest_atoms_from_the_guest_by_charge_Å": {"+1": [["As", 1.41, 1.47, 1.41], ["As", -1.41, 1.48, -1.4], ["As", -1.45, -1.4, 1.45], ["As", 1.46, -1.39, -1.44], ["In", -0.01, -2.99, -3.04], ["In", -3.04, -2.99, -0.02], ["In", 0.03, -2.99, 3.05], ["In", 3.05, -2.99, 0.04], ["In", -3.03, 0.04, -3.03], ["In", -3.04, 0.09, 3.05], ["In", 3.05, 0.09, -3.04], ["In", 3.05, 0.05, 3.04], ["In", 0.03, 3.09, -3.03], ["In", -3.03, 3.09, 0.04], ["In", 3.04, 3.09, -0.03], ["In", -0.02, 3.09, 3.04]]}}}, "notes": {"on all the methods": ["Charges from +3 to −3 were calculated, in a supercell of 54 atoms whose images lie 12.9 Å apart. There, at one mean-value k-point, away from Γ, VASP relaxed 44 defect structures with PBEsol, and then, with r²SCAN+rVV10, the best at each charge that the defect held. A relaxation stops, often at its first step in the second functional, once it is predicted to gain under 4 meV more in the first or 8 meV in the second (16 after its first step), and that gain is counted. One that runs out of steps may have up to 50 meV left. The size correction (after Kumagai and Oba) uses a static permittivity of 14.7, from our DFT code's perturbation theory with HSE06. Of the structures in PBEsol, 16 began from random distortions, at charges of +3, +2, +1 and 0. Where PBEsol left other forms near the best there, the lowest few were relaxed in r²SCAN+rVV10 too. That stage found no clearly lower state that is counted.", "Only the nearest neighbours are listed, so longer bonds may be left out.", "Every value leaves out spin–orbit coupling, which in r²SCAN+rVV10 narrows the host's gap by 0.11 eV (80%). It is strong in the 5d shell of W, so any level or spin that involves that shell is less sure.", "The host was relaxed with its symmetry kept. On a coarser k-mesh that both codes took, VASP's gap with the supercell's PAW files differs from our DFT code's in HSE06 by −0.006 eV (−1.5%), and in DD-RSH-CAM by −0.042 eV (−7.8%). The conduction-band bottom is set by our DFT code's gap, so depths below it from VASP's cells would change by as much against VASP's own.", "DD-RSH-CAM's share of exact exchange comes from the electronic permittivity in HSE06, since r²SCAN nearly closes the gap, and wasn't made self-consistent. Fitted to the screening in the random-phase approximation on r²SCAN's bands, its inverse range is 1.17 Å⁻¹.", "Spin–orbit coupling closes the host's gap in r²SCAN, or nearly does, and may invert its bands, so that gap's change may understate how far the edges move.", "The search can still miss a lower structure. In 91 settled defects of a random sample, twelve further random starting structures at each charge that they held lowered the least energy at some Fermi level by over 0.1 eV in 11, in r²SCAN's first supercell. The median of those falls was 0.4 eV (17% of the gap), and the largest 1.9 eV. Counting unstable charges too, 27 of 424 states fell by over 0.1 eV. This record's values include no such further random structures.", "To scale any error here, 0.1 eV is 23% of this crystal's gap in HSE06. The tests and other runs of ours that the methods' notes cite mostly used earlier builds of the programs."], "on r²SCAN+rVV10": ["Aligned by the mean electrostatic potential, HSE06's valence-band top lies 0.16 eV below r²SCAN+rVV10's, and its conduction-band bottom 0.14 eV above r²SCAN+rVV10's, whose gap is 0.13 eV with the supercell's settings. Unless it is said below, a deep level stays put while those edges move, so its depth changes by that edge's shift.", "With r²SCAN+rVV10, VASP also relaxed the states that are stable or nearly so in a larger supercell, of 128 atoms whose images lie 17.2 Å apart, and corrected them likewise. That changed their energies by −0.04 eV at +2 and −0.01 eV at +1. In that cell they and the perfect crystal were last relaxed with four k-points in place of one, which by itself changed their energies by up to 0.02 eV. The results include those changes, while the structures are the first cell's. Any other charge takes the change of the nearest one that was repeated. Counting from the valence-band top, the first cell alone gave (+1/0) not settled.", "The level (+1/0) isn't given: a further electron may well be held like the one before it, but this method can't show how deeply. It isn't known whether the defect can turn negative.", "At a charge of +1, with two unpaired electrons and 79% of the atoms' spin on one W, it has 4 As at 2.48 Å, where In had 4 As at 2.63 Å.", "Where W has a partly filled d or f shell, its levels are less sure, since r²SCAN misplaces such a shell.", "These further numbers aren't settled. By r²SCAN+rVV10's own states, at +3, +2, +1, 0, −1, −2 and −3, (+1/0) lies 0.41 eV inside the conduction band.", "These numbers aren't settled, and are only for information. With the Fermi level at the valence-band top, the formation energy came out at 2.39 eV or less at a charge of 0. A bound isn't a run's energy, but that of the next charge with a weakly bound carrier added.", "With the Fermi level at the valence-band top, the formation energy is 4.11 eV at a charge of −1, 5.82 eV at −2 and 7.72 eV at −3. By these runs those charges are never stable, and in a larger cell the defect may not keep them.", "The chemical potentials rest on energies at 0 K in r²SCAN+rVV10, by our DFT code, of the elements, the host and any competing phases, each relaxed within its symmetry and searched for lower magnetic states in small cells. Those phases were picked from lists of known and predicted crystals by earlier calculations and learned potentials' estimates, so one may have been missed. Unmeasured cells that seem to be only the host with a little of the guest weren't counted."], "on HSE06": ["Our DFT code then relaxed the perfect cell and nine of the defect's structures in HSE06, on the same lattice but without dispersion forces. The perfect cell's atoms hardly moved. The valence-band top is the perfect cell's highest level, moved by HSE06's step from its k-point to the true top, and the gap of 0.4 eV is HSE06's by our DFT code.", "At each structure's end our DFT code searched for a lower electronic state, with the net spin free. The atoms were held in that search, so it can miss a state that is lower only once they have moved. For the states that count it found none more than 0.03 eV lower.", "With r²SCAN+rVV10, VASP also relaxed the states that are stable or nearly so in a larger supercell, of 128 atoms whose images lie 17.2 Å apart, and corrected them likewise. That changed their energies by −0.04 eV at +2 and −0.01 eV at +1. In that cell they and the perfect crystal were last relaxed with four k-points in place of one, which by itself changed their energies by up to 0.02 eV. HSE06 wasn't run in that cell, and its energies at those charges are given the same changes. Any other charge takes the change of the nearest one that was repeated.", "As the Fermi level rises through the gap, the defect's charge goes from +1 to 0. (+1/0) isn't settled: at a charge of 0, a further electron may well be held like the one before it, but this method can't show by how much. It isn't known whether the defect can turn negative.", "Counting from the valence-band top, the study from r²SCAN+rVV10's energies, in the same gap, has (+1/0) not settled.", "At a charge of +1, with two unpaired electrons and 76% of the atoms' spin on one W, it has 4 As at 2.48 Å, where In had 4 As at 2.63 Å.", "The defect's own relaxation in HSE06 gained 0.00 eV at +3, 0.00 eV at +2, 0.00 eV at +1, 0.01 eV at 0, 0.01 eV at −1, 0.00 eV at −2 and 0.00 eV at −3.", "Where W has a partly filled d or f shell, its levels are less sure, since its starting structures and spins come from semilocal functionals, and a hybrid too can misplace such a shell.", "These further numbers aren't settled. By HSE06's own states, at +3, +2, +1, 0, −1, −2 and −3, (+1/0) lies 0.39 eV inside the conduction band."], "on DD-RSH-CAM": ["Our DFT code then relaxed the perfect cell and nine of the defect's structures in DD-RSH-CAM, on the same lattice but without dispersion forces. The perfect cell's atoms hardly moved. The valence-band top is the perfect cell's highest level, moved by DD-RSH-CAM's step from its k-point to the true top, and the gap of 0.5 eV is DD-RSH-CAM's by our DFT code. DD-RSH-CAM's share of exact exchange falls from 100% at short range to 8% at long range, which is the inverse of the crystal's electronic permittivity, and is half way between at 0.4 Å.", "At each structure's end our DFT code searched for a lower electronic state, with the net spin free. The atoms were held in that search, so it can miss a state that is lower only once they have moved. For the states that count it found none more than 0.03 eV lower.", "With r²SCAN+rVV10, VASP also relaxed the states that are stable or nearly so in a larger supercell, of 128 atoms whose images lie 17.2 Å apart, and corrected them likewise. That changed their energies by −0.04 eV at +2 and −0.01 eV at +1. In that cell they and the perfect crystal were last relaxed with four k-points in place of one, which by itself changed their energies by up to 0.02 eV. DD-RSH-CAM wasn't run in that cell, and its energies at those charges are given the same changes. Any other charge takes the change of the nearest one that was repeated.", "As the Fermi level rises through the gap, the defect's charge goes from +1 to 0. (+1/0) isn't settled: at a charge of 0, a further electron may well be held like the one before it, but this method can't show by how much. It isn't known whether the defect can turn negative.", "Counting from the valence-band top, the study from r²SCAN+rVV10's energies, in HSE06's gap of 0.4 eV, has (+1/0) not settled.", "At a charge of +1, with two unpaired electrons and 79% of the atoms' spin on one W, it has 4 As at 2.48 Å, where In had 4 As at 2.63 Å.", "The defect's own relaxation in DD-RSH-CAM gained 0.00 eV at +3, 0.00 eV at +2, 0.00 eV at +1, 0.01 eV at 0, 0.01 eV at −1, 0.01 eV at −2 and 0.00 eV at −3.", "Where W has a partly filled d or f shell, its levels are less sure, since its starting structures and spins come from semilocal functionals, and a hybrid too can misplace such a shell.", "These further numbers aren't settled. By DD-RSH-CAM's own states, at +3, +2, +1, 0, −1, −2 and −3, (+1/0) lies 0.29 eV inside the conduction band."]}, "run_times": ["HSE06 single point, with a search for lower states, in our DFT code (54 atoms): 222 s on 8 vCPUs (AMD EPYC).", "HSE06 relaxation, with a search for lower states, in our DFT code, 2 runs (54 atoms): 117 to 329 s each on 8 vCPUs (AMD EPYC).", "HSE06 band edges of the host in our DFT code (2 atoms): 5 s on 16 vCPUs (AMD EPYC).", "HSE06 relaxation, with a search for lower states, in our DFT code, 8 runs (54 atoms): 14 to 43 s each on one H200.", "DD-RSH-CAM single point, with a search for lower states, in our DFT code (54 atoms): 244 s on 8 vCPUs (AMD EPYC).", "DD-RSH-CAM relaxation, with a search for lower states, in our DFT code (54 atoms): 112 s on 8 vCPUs (AMD EPYC).", "DD-RSH-CAM band edges of the host in our DFT code (2 atoms): 6 s on 16 vCPUs (AMD EPYC).", "DD-RSH-CAM relaxation, with a search for lower states, in our DFT code, 9 runs (54 atoms): 22 to 56 s each on one H200.", "HSE06 single point of a reference in our DFT code, 2 runs (1 atoms): 14 to 15 s each on 8 vCPUs (AMD EPYC).", "r²SCAN+rVV10 single point, with a search for lower states, in our DFT code, 2 runs (54 atoms): 44 to 60 s each on 8 vCPUs (AMD EPYC).", "r²SCAN+rVV10 single point of a reference in our DFT code, 2 runs (1 atoms): 3 to 9 s each on 8 vCPUs (AMD EPYC, Intel Xeon)."]}